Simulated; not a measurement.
{"formula": "Sr3Rh4Cu2", "space_group": "C2/m", "property": "relaxed structure and formation energy", "method": {"name": "r²SCAN", "program": "dft", "known_error": "On alloys and other crystals with few anions or none in our tests, it missed measured formation enthalpies by 0.05 eV per atom and volumes by 1.5% on average. Its competing phases and elements may have used any of our builds. Put on one zero, their energies agreed within 0.13 meV per atom in nine of ten, but about one magnetic run in fifty ended in another state."}, "notes": ["A learned potential took the relaxation's first steps, and DFT finished it. No distortion of lower symmetry was looked for, except any that an order of spins or orbitals brings, so the crystal may be unstable against one.", "The hull is built from a list of measured and predicted phases of these elements, in the same method. Most of those were relaxed by a learned potential and then loosely by DFT, which in a few left the potential's cell as it was.", "In our tests the cohesive energies of 22 transition metals missed by 0.4 eV per atom on average, and a compound carries its elements' errors in proportion.", "The states at the Fermi level are averaged over about 0.1 eV.", "A label such as Sr1 counts that element's sites, in the structure's order.", "The formation energy is relative to fcc Sr (ferromagnetic in r²SCAN, unlike the real metal; the moments lower that metal by about 8 meV per Sr atom), fcc Rh and fcc Cu.", "Our list of phases has no other structure of this formula, so none was compared.", "The calculation leaves out spin–orbit coupling, which is strong on Rh, and can change or remove the moments, and with them the order and any gap."], "caution": "Some of these results are doubtful; see the notes after them.", "values": {"formation_energy_eV_per_atom": -0.204, "energy_above_hull_meV_per_atom": 32, "cohesive_energy_eV_per_atom": 4.09, "band_gap_eV": 0.0, "states_at_fermi_level_per_eV_per_atom": 0.51, "unenhanced_sommerfeld_coefficient_mJ_per_K2_per_mol_of_atoms": 1.2, "density_g_per_cm3": 6.85, "volume_Å3_per_atom": 21.6, "magnetic_order": "antiferromagnetic", "kind_of_order_is_decided_in_this_method": false, "net_moment_μB_per_formula_unit": 0.0, "dimensions_of_bonding": 3, "is_polar": false, "nearest_neighbours_Å": {"Rh–Rh": 2.5, "Rh–Cu": 2.56, "Sr–Rh": 2.87, "Sr–Cu": 3.12}, "neighbours": {"Sr1": "8 Rh (2 at 2.87, 2 at 3.45 and 4 at 3.48 Å, the nearest two 180° apart), 6 Cu (2 at 3.61 and 4 at 3.71 Å) and 4 Sr at 3.82 Å", "Sr2": "4 Cu (1 at 3.12, 1 at 3.23 and 2 at 3.54 Å), 6 Rh at 3.14 to 3.18 Å and 5 Sr (2 at 3.72, 1 at 3.79 and 2 at 3.82 Å)", "Rh1": "2 Rh at 2.50 and 2.60 Å, 2 Cu at 2.56 Å and 6 Sr at 3.14 to 3.45 Å", "Rh2": "3 Cu (2 at 2.56 and 1 at 2.57 Å), 3 Rh (2 at 2.58 and 1 at 2.60 Å) and 4 Sr (1 at 2.87, 1 at 3.15 and 2 at 3.48 Å)", "Cu": "5 Rh (4 at 2.56 and 1 at 2.57 Å) and 7 Sr at 3.12 to 3.71 Å [distorted icosahedron]"}, "lowest_mixture_of_other_formulas": [{"formula": "Sr2Rh3Cu", "space_group": "R-3m", "share_of_atoms": 0.809, "formation_energy_eV_per_atom": -0.248, "structure_is_from": "Alexandria"}, {"formula": "SrRhCu4", "space_group": "Cmmm", "share_of_atoms": 0.095, "formation_energy_eV_per_atom": -0.145, "structure_is_from": "our own calculations"}, {"formula": "Sr2RhCu", "space_group": "R3m", "share_of_atoms": 0.095, "formation_energy_eV_per_atom": -0.218, "structure_is_from": "OQMD"}], "energy_above_that_mixture_meV_per_atom": 32}, "structure": {"cell": {"a": 10.801, "b": 4.407, "c": 8.423, "beta": 104.11}, "sites": [["Sr", "2a", 0, 0, 0], ["Sr", "4i", 0.3756, 0, 0.6242], ["Rh", "4i", 0.0846, 0, 0.6309], ["Rh", "4i", 0.243, 0, 0.9182], ["Cu", "4i", 0.3291, 0, 0.2306]], "relaxed_in": "r²SCAN", "before_relaxation": {"source": "a calculated one from the Alexandria database", "space_group": "C2/m", "cell": {"a": 10.912, "b": 4.432, "c": 8.471, "beta": 102.89}, "sites": [["Sr", "2a", 0, 0, 0], ["Sr", "4i", 0.3737, 0, 0.6228], ["Rh", "4i", 0.0817, 0, 0.6334], ["Rh", "4i", 0.2453, 0, 0.9175], ["Cu", "4i", 0.3331, 0, 0.2289]]}}, "notes_on_the_results": {"notes": ["The magnetic order is undecided, since the lowest states are too close to rank with confidence. DFT often gives a metal weak moments that the real one lacks, so this one's may not be real."]}, "run_times": {"relaxation_and_ground_state": ["The learned potential PET-MAD, first guess at the structure, which DFT may not use (9 atoms): 12 s on 4 vCPUs (AMD EPYC).", "r²SCAN single point, 2 runs (9 atoms): 12 s (60 k-points, spin-polarised) and 18 s (240 k-points, light settings) on 4 vCPUs (AMD EPYC).", "r²SCAN single point, 18 runs (spin-polarised): from 10 s (9 atoms, 240 k-points, light settings) to 66 s (18 atoms, 288 k-points) on 16 vCPUs (AMD EPYC), summing to 7.8 min.", "r²SCAN relaxation, 2 runs (spin-polarised): 25 s (9 atoms, 200 k-points, 6 steps) and 81 s (18 atoms, 288 k-points, 4 steps) on 16 vCPUs (AMD EPYC).", "r²SCAN single point, 11 runs (spin-polarised, light settings): from 20 s (9 atoms, 240 k-points) to 2.6 min (18 atoms, 120 k-points) on 16 vCPUs (AMD EPYC), summing to 15 min.", "r²SCAN single point with band energies (18 atoms, 288 k-points, bands at 178 k-points, spin-polarised): 1.9 min on 16 vCPUs (AMD EPYC).", "Together these used 7.1 vCPU-hours."]}}